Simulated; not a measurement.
{"formula": "LiBaInF6", "space_group": "P-31c", "property": "effective masses", "method": {"name": "r²SCAN without spin–orbit coupling or phonons, as the bare bands' conductivity masses, averaged over each edge's carriers at 300 K", "program": "The DFT code and BoltzTraP2 26.3.1", "known_error": "We have no test on bands as narrow as its holes', whose masses depend strongly on the functional, and whose real carriers often hop as small polarons, while in our tests the electrons' masses of 12 semiconductors were 8% off HSE06's."}, "notes": ["A carrier's mass is the harmonic mean over directions.", "The distance to the next band is the least at one k-point, among the states within 0.1 eV of the edge.", "Coordinates of k are in the reciprocal axes of the conventional cell.", "The remaining notes are on the crystal's structure and ground state.", "The gap of a halide in r²SCAN is typically 25 to 35% too narrow, by our tests."], "caution": "Some of these results are doubtful; see the notes after them.", "structure": {"cell": {"a": 5.411, "c": 11.264}, "sites": [["Li", "2c", "1/3", "2/3", 0.25], ["Ba", "2b", 0, 0, 0], ["In", "2d", "2/3", "1/3", 0.25], ["F", "12i", 0.0042, 0.3767, 0.1467]], "relaxed_in": "r²SCAN", "starting_structure": "a calculated one from the Alexandria database"}, "values": {"electron_mass_mₑ": 0.63, "electron_masses_by_direction_mₑ": {"in the ab plane": 0.62, "along c": 0.65}, "electron_density_of_states_mass_mₑ": 0.62, "effective_density_of_conduction_states_at_300_K_per_cm3": 1.2e+19, "conduction_bottom_at": "Γ", "distance_to_the_next_conduction_band_eV": 0.77, "hole_mass_mₑ": 11, "hole_masses_by_direction_mₑ": {"in the ab plane": 12, "along c": 9.6}, "hole_density_of_states_mass_mₑ": 23, "effective_density_of_valence_states_at_300_K_per_cm3": 2.7e+21, "valence_top_at": "near k = (0.13, 0.08, 0.17)", "distance_to_the_next_valence_band_eV": 0.0}, "ground_state": {"method": "r²SCAN", "program": "dft", "energy_above_hull_meV_per_atom": 42, "magnetic_order": "none"}, "notes_on_the_results": {"notes": ["HSE06 puts the valence top at Γ, so the holes' masses may differ from these.", "The interpolation failed our checks on a uniform k-mesh of 256 points, so these masses are from one of 600, with any finer points near the band edges."]}, "run_times": {"this_property": ["r²SCAN single point with band energies, 4 runs (18 atoms, 48 k-points): from 14 s (bands at 19 k-points) to 31 s (bands at 35 k-points) on 4 vCPUs (Intel Xeon), summing to 79 s.", "r²SCAN single point with band energies, 9 runs (18 atoms, 48 k-points): from 6 s (bands at 72 k-points) to 50 s (bands at 320 k-points) on 16 vCPUs, summing to 3.4 min.", "BoltzTraP2, band interpolation and Boltzmann transport (18 atoms, 16 bands, 282 irreducible k-points): 9 s on 4 vCPUs (Intel Xeon).", "BoltzTraP2, band interpolation and Boltzmann transport (18 atoms, 16 bands, 1,250 irreducible k-points): 72 s on 32 vCPUs (AMD EPYC).", "Together these used 99 vCPU-minutes."]}}